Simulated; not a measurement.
{"formula": "CrFe2Rh", "space_group": "Pmm2", "property": "plasma frequency and Fermi velocity", "method": {"name": "r²SCAN", "program": "The DFT code and BoltzTraP2 26.3.1", "known_error": "In our tests on 28 metals, its plasma frequencies missed the measured ones by 13% in the median and were mostly too high, most of all in the magnets Fe and FeSn, at 1.7 and 2.6 times the measured."}, "notes": ["BoltzTraP2 interpolated the bands from 612 irreducible k-points. The sums over the Fermi surface are at 300 K, without spin–orbit coupling. The plasma frequency is Drude's, unscreened. All electrons are taken to have one mean free path λ, which isn't calculated. Correlations that make electrons heavier are left out.", "These are the figures of the magnetic order that is given, and can change much with that order.", "The remaining notes are on the crystal's structure and ground state.", "r²SCAN puts the magnetic metals Cr, Fe and Co too low in energy beside many of their compounds, so one that has been made can seem unstable, most of all where that element is among its competing phases.", "r²SCAN can give a metal moments that are too large, or that the real one lacks, and can choose the wrong order."], "structure": {"cell": {"a": 2.79, "b": 3.395, "c": 5.444}, "sites": [["Cr", "1a", 0, 0, 0], ["Fe", "1a", 0, 0, 0.4868], ["Fe", "1d", 0.5, 0.5, 0.2426], ["Rh", "1d", 0.5, 0.5, 0.7371]], "relaxed_in": "r²SCAN", "starting_structure": "a calculated one from the Alexandria database"}, "values": {"plasma_frequency_eV": 4.07, "rms_fermi_velocity_1e5_m_per_s": 2.99, "resistivity_times_mean_free_path_1e-16_ohm_m2": 10.5, "lowest_plasma_frequency_eV": 3.33, "highest_plasma_frequency_eV": 4.64, "resistivity_times_mean_free_path_along_best_axis_1e-16_ohm_m2": 8.85, "resistivity_times_mean_free_path_along_worst_axis_1e-16_ohm_m2": 15.8, "spin_polarisation_of_current_percent": 4}, "ground_state": {"method": "r²SCAN", "program": "dft", "energy_above_hull_meV_per_atom": 167, "magnetic_order": "ferrimagnetic"}, "notes_on_the_results": {"notes": ["The plasma frequency is 4.64 eV along b, 4.13 along a and 3.33 along c, with a root mean square of 4.07.", "The resistivity times λ is 8.85 × 10⁻¹⁶ Ω m² along b, 9.10 along a and 15.8 along c, with a harmonic mean of 10.5.", "The mean plasma frequency is 2.94 eV for the majority spin and 2.82 eV for the minority spin, which add in squares. In these sums the two spins have 0.20 and 0.72 states per eV and atom, with root-mean-square velocities of 4.65 and 2.34 × 10⁵ m/s. With one relaxation time, the current's spin polarisation is 4%, in favour of the majority spin."]}, "run_times": {"this_property": ["r²SCAN single point with band energies, 3 runs (4 atoms, 3,978 k-points, spin-polarised): from 28 s (bands at 612 k-points) to 43 s (bands at 240 k-points) on 16 vCPUs (Intel Xeon), summing to 1.7 min.", "BoltzTraP2, band interpolation and Boltzmann transport, 2 runs (4 atoms, 11 bands): 9 s (240 irreducible k-points) and 11 s (612 irreducible k-points) on 4 vCPUs (AMD EPYC).", "Together these used 29 vCPU-minutes."]}}